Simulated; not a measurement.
{"formula": "MgF2", "space_group": "P4_2/mnm", "property": "relaxed structure and ground state", "method": {"name": "revPBE+D3", "program": "dft", "in_general": "The crystal is relaxed with density functional theory in a plane-wave PAW code, using revPBE+D3, with spin. That is revPBE, a GGA functional, with the D3(BJ) correction for dispersion forces. DFT starts from a learned potential's guess (PET-MAD or PET-OMat) where that lies near the starting structure, and from the starting structure too where the guess goes far. A few collinear magnetic orders are tried wherever a moment survives, and the relaxation keeps the starting symmetry unless such an order lowers it. All this is at 0 K, for perfectly ordered crystals, without zero-point energy, spin–orbit coupling or a Hubbard U."}, "values": {"volume_Å3_per_atom": 11.28, "density_g_per_cm3": 3.06, "formation_energy_eV_per_atom": -3.481, "band_gap_eV": 7.14, "least_direct_gap_eV": 7.14, "magnetic_order": "none"}, "structure": {"cell": {"a": 4.677, "c": 3.094}, "sites": [["Mg", "2a", 0, 0, 0], ["F", "4f", 0.303, 0.303, 0]], "relaxed_in": "revPBE+D3", "starting_structure": "a measured one from the Crystallography Open Database", "before_relaxation": {"space_group": "P4_2/mnm", "cell": {"a": 4.625, "c": 3.052}, "sites": [["Mg", "2a", 0, 0, 0], ["F", "4f", 0.303, 0.303, 0]]}}, "measured": ["Measured at an unlisted temperature: a = 4.625 Å and c = 3.052 Å (Baur, Acta Crystallographica, 1956; COD 9007434). The relaxed volume is 3.7% larger. In the measured cell, the relaxed fractional coordinates put every atom within 0.01 Å of its measured place."], "notes_on_the_results": {"notes": ["Relaxed MgF₂: space group P4_2/mnm, 6 atoms in the primitive cell, 11.28 Å³ per atom, 3.06 g/cm³", "Neighbours: Mg has 6 F (2 at 2.00 and 4 at 2.02 Å) [MgF₆ octahedron, angles 80 to 100°]. F has 3 Mg (1 at 2.00 and 2 at 2.02 Å). The shortest Mg–Mg distance is 3.09 Å.", "Formation energy: −3.481 eV per atom, from hcp Mg (space group P6_3/mmc) and F₂ molecules.", "Magnetism: no moments survive from a start with parallel spins.", "Band gap (revPBE+D3): 7.14 eV, direct, at Γ."]}, "run_times": {"this_calculation": ["revPBE+D3 single point, 2 runs (6 atoms): 2 s (128 k-points, spin-polarised) and 3 s (512 k-points) on 4 vCPUs (Intel Xeon).", "revPBE+D3 relaxation (6 atoms, 128 k-points, 5 steps): 4 s on 4 vCPUs (Intel Xeon).", "revPBE+D3 single point with band energies, 2 runs (6 atoms, 128 k-points): 1 s (bands at 3 k-points) and 3 s (bands at 108 k-points) on 4 vCPUs (Intel Xeon).", "s-dftd3, D3 dispersion energies at several volumes (6 atoms): 1 s on 4 vCPUs (AMD EPYC).", "Together these used 56 vCPU-seconds."]}}